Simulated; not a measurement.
{"formula": "NiGeO3", "space_group": "Pmma", "property": "magnetic ground state among collinear orders", "method": {"name": "r²SCAN+U (U = 2.4 eV on Ni)", "program": "dft", "known_error": "On oxides and halides with a U in our tests, it told rightly whether a magnet has a net moment or is an antiferromagnet in 158 of 184, missed measured ordered moments by 0.3 μB on average, and gave an order to 10 of 11 that really have none. Its competing phases and elements may have used one too. Put on one zero, their energies agreed within 0.13 meV per atom in nine of ten, but about one magnetic run in fifty ended in another state."}, "notes": ["The moments are spins alone, and a site's is that within a sphere whose radius is about 0.4 of its atom's shortest bond.", "In our tests on oxides of divalent Mn or Ni, the gap in r²SCAN with a U was mostly too narrow, by up to 1.8 eV."], "caution": "Some of these results are doubtful; see the notes after them.", "structure": {"cell": {"a": 7.803, "b": 3.007, "c": 4.713}, "sites": [["Ni", "2a", 0, 0, 0], ["Ge", "2f", 0.25, 0.5, 0.4693], ["O", "2e", 0.25, 0, 0.6889], ["O", "4j", 0.0751, 0.5, 0.2424]], "relaxed_in": "r²SCAN+U (U = 2.4 eV on Ni)", "starting_structure": "a calculated one from the Open Quantum Materials Database"}, "values": {"magnetic_order": "antiferromagnetic", "kind_of_order_is_decided_in_this_method": true, "net_moment_μB_per_formula_unit": 0.0, "site_moments_μB": {"Ni": [1.69, -1.69]}, "list_of_orders": [{"order": "the ground state's order (spins opposed in all of the Ni–Ni pairs at 3.00 Å, all at 3.90 Å and all at 4.72 Å)", "energy_meV_per_magnetic_atom": -6.3}, {"order": "spins opposed in none of the Ni–Ni pairs at 3.00 Å, all at 3.90 Å and none at 4.72 Å", "energy_meV_per_magnetic_atom": -4.5}, {"order": "spins opposed in all of the Ni–Ni pairs at 3.00 Å, none at 3.90 Å and none at 4.72 Å", "energy_meV_per_magnetic_atom": -4.0}, {"order": "spins opposed in all of the Ni–Ni pairs at 3.00 Å, half at 3.90 Å and all at 4.72 Å", "energy_meV_per_magnetic_atom": -3.6}, {"order": "parallel spins", "energy_meV_per_magnetic_atom": 0}]}, "ground_state": {"method": "r²SCAN+U", "program": "dft", "energy_above_hull_meV_per_atom": 118}, "notes_on_the_results": {"notes": ["By their coarse meshes of k-points, the list's energies can be several meV off.", "Another structure of this formula, one built by analogy with a form of MnGeO₃, in space group R-3, lies 92 meV per atom below the crystal.", "Spins are opposed in all of the Ni–Ni pairs at 3.01 Å and in all at 3.90 Å.", "This is the lowest state found from 13 collinear starts. The list's distances and energies, per Ni, are from rougher runs with fewer k-points, on the structure relaxed from parallel spins. With the two compared states relaxed and with the full k-points, this state lies 6.4 meV per Ni below parallel spins. The list leaves out further states, from −3.2 up."]}}